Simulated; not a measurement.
{"formula": "BaAu5In2", "space_group": "Immm", "property": "electric field gradients and quadrupole couplings", "method": {"name": "r²SCAN", "program": "dft", "known_error": "These runs use's own PAW data, which differ from the ground state's."}, "notes": ["The gradients are for atoms at rest. Vzz is the tensor's principal value of largest size. A coupling is the size of eQVzz/h, for the isotope's tabulated quadrupole moment Q (Stone, IAEA, INDC(NDS)-0833, 2021). A site's number counts its element's sites in the structure's order.", "Spin–orbit coupling is left out, which can move the gradients at and beside Au and In. In our tests it moved some heavy elements' by next to nothing, and Bi's in Bi₂Se₃ by over half."], "caution": "Some of these results are doubtful; see the notes after them.", "values": {"sites": {"Ba": {"Vzz_1e21_V_per_m2": 7.59, "asymmetry": 0.45, "isotope": "137Ba", "quadrupole_coupling_size_MHz": 43.3, "highest_NQR_line_MHz": 22.4}, "Au1": {"Vzz_1e21_V_per_m2": 17.6, "asymmetry": 0.33, "Vzz_axis": "along b", "isotope": "197Au", "quadrupole_coupling_size_MHz": 233, "highest_NQR_line_MHz": 119}, "Au2": {"Vzz_1e21_V_per_m2": -12.6, "asymmetry": 0.27, "Vzz_axis": "at 14° to its shortest bond (to In)", "isotope": "197Au", "quadrupole_coupling_size_MHz": 167, "highest_NQR_line_MHz": 84.5}, "In": {"Vzz_1e21_V_per_m2": 12.2, "asymmetry": 0.85, "isotope": "115In", "quadrupole_coupling_size_MHz": 229, "highest_NQR_line_MHz": 35.7}}}, "structure": {"cell": {"a": 4.478, "b": 7.189, "c": 11.696}, "sites": [["Ba", "2a", 0, 0, 0], ["Au", "2d", 0.5, 0, 0.5], ["Au", "8l", 0, 0.1944, 0.3754], ["In", "4j", 0.5, 0, 0.2609]], "relaxed_in": "r²SCAN", "starting_structure": "a calculated one from the Alexandria database"}, "ground_state": {"method": "r²SCAN", "program": "dft", "energy_above_hull_meV_per_atom": 52, "magnetic_order": "none"}, "notes_on_the_results": {"notes": ["By Löwdin's projections in the DFT code, Au1's d orbitals hold 9.73 electrons, and dxy + dx²−y² − (dxz + dyz)/2 − dz² is −0.04, with z along the axis of Vzz; Au2's d orbitals hold 9.71 electrons, and dxy + dx²−y² − (dxz + dyz)/2 − dz² is +0.03, with z along the axis of Vzz. These counts move charge from anions to cations, so they compare only between sites with like neighbours, and to about 0.03 electron. A positive imbalance makes Vzz more positive, but uneven p orbitals, which aren't counted, often outweigh it.", "The gradient at Au1 and Au2 is less sure than the known error says. Those of linear gold(I) were 11 to 38% too small, and those of square-planar gold(III) up to 1.9 mm/s off, most of all where the measured one is near zero.", "At Ba and In, a coarser mesh of k-points may change the gradient by up to a quarter, or by 0.04 × 10²¹ V/m² where it is small.", "Where the asymmetry is near 1, Vzz's sign and axis say little.", "The remaining notes are on the crystal's structure and ground state.", "The crystal lies 52 meV per atom above another structure of this formula, one built by analogy with a form of BaAu₅Ge₂, in space group Pnma."]}, "run_times": {"this_property": ["r²SCAN single point with electric field gradients (8 atoms, 2,160 k-points): 1.7 min on 4 vCPUs (Intel Xeon).", "r²SCAN single point with electric field gradients on a coarser k-mesh as a check (8 atoms, 960 k-points): 74 s on 4 vCPUs (Intel Xeon).", "r²SCAN single point (8 atoms, 540 k-points): 79 s on 4 vCPUs (Intel Xeon).", "Together these used 17 vCPU-minutes."]}}